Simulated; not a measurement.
{"formula": "BaLuCuSe3", "space_group": "Cmcm", "property": "electric field gradients and quadrupole couplings", "method": {"name": "r²SCAN+rVV10", "program": "dft", "known_error": "In our tests on 74 crystals, 83 quadrupole couplings of various elements lay typically 10% from the measured ones, and within 25% four times in five, though small ones can be far off."}, "notes": ["The gradients are for atoms at rest. Vzz is the tensor's principal value of largest size. A coupling is the size of eQVzz/h, for the isotope's tabulated quadrupole moment Q (Stone, IAEA, INDC(NDS)-0833, 2021). A site's number counts its element's sites in the structure's order.", "Spin–orbit coupling is left out, which can move the gradients at and beside Lu. In our tests it moved some heavy elements' by next to nothing, and Bi's in Bi₂Se₃ by over half.", "The remaining notes are on the crystal's structure and ground state.", "r²SCAN+rVV10 puts Cu's and Ag's filled d levels too high, so such a compound's gap is typically 0.6 to 1.1 eV too narrow, and can close."], "caution": "Some of these results are doubtful; see the notes after them.", "values": {"sites": {"Ba": {"Vzz_1e21_V_per_m2": -1.46, "asymmetry": 0.19, "isotope": "137Ba", "quadrupole_coupling_size_MHz": 8.3, "highest_NQR_line_MHz": 4.18}, "Lu": {"Vzz_1e21_V_per_m2": 2.74, "asymmetry": 0.29, "isotope": "175Lu", "quadrupole_coupling_size_MHz": 231, "highest_NQR_line_MHz": 49.1}, "Cu": {"Vzz_1e21_V_per_m2": -0.93, "asymmetry": 0.8, "Vzz_axis": "along c", "isotope": "63Cu", "quadrupole_coupling_size_MHz": 4.96, "highest_NQR_line_MHz": 2.73}, "Se1": {"Vzz_1e21_V_per_m2": -7.07, "asymmetry": 0.93}, "Se2": {"Vzz_1e21_V_per_m2": 8.04, "asymmetry": 0.23}}}, "structure": {"cell": {"a": 4.102, "b": 13.871, "c": 10.422}, "sites": [["Ba", "4c", 0, 0.2531, 0.25], ["Lu", "4a", 0, 0, 0], ["Cu", "4c", 0, 0.5335, 0.25], ["Se", "4c", 0, 0.9331, 0.25], ["Se", "8f", 0, 0.3667, 0.5572]], "relaxed_in": "r²SCAN+rVV10", "starting_structure": "a calculated one, made by putting other elements into a structure from the Materials Project or the Crystallography Open Database and relaxing it with the learned potential PET-OMat"}, "ground_state": {"method": "r²SCAN+rVV10", "program": "dft", "energy_above_hull_meV_per_atom": 0, "magnetic_order": "none"}, "notes_on_the_results": {"notes": ["By Löwdin's projections, Cu's d orbitals hold 9.80 electrons, and dxy + dx²−y² − (dxz + dyz)/2 − dz² is +0.01, with z along the axis of Vzz. These counts move charge from anions to cations, so they compare only between sites with like neighbours, and to about 0.03 electron. A positive imbalance makes Vzz more positive, but uneven p orbitals, which aren't counted, often outweigh it.", "Where the asymmetry is near 1, Vzz's sign and axis say little."]}, "run_times": {"this_property": ["r²SCAN+rVV10 single point with electric field gradients (12 atoms, 144 k-points): 61 s on 4 vCPUs (Intel Xeon).", "r²SCAN+rVV10 single point (12 atoms, 144 k-points): 88 s on 4 vCPUs (Intel Xeon).", "Together these used 9.9 vCPU-minutes."]}}